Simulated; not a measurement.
{"formula": "RbPaS3", "space_group": "Pm-3m", "property": "point defect", "of": {"defect": "Rb vacancy"}, "method": {"name": "r²SCAN+rVV10 supercell at one k-point, searched from several starting structures in PBEsol, corrected for its size, and set against HSE06's band edges", "program": "VASP 6.6.1, with our DFT code for the band edges and the permittivity, and pydefect 0.10.1 for the correction"}, "notes": ["Charges from +1 to −1 were calculated, in a supercell of 50 atoms whose images lie 11.7 Å apart. There, at one mean-value k-point, away from Γ, VASP relaxed eight defect structures with PBEsol, and then, with r²SCAN+rVV10, the best at each charge that the defect held. A relaxation stops, often at its first step in the second functional, once it is predicted to gain under 4 meV more in the first or 8 meV in the second, and that gain is counted. One that runs out of steps may have up to 50 meV left. The size correction (after Kumagai and Oba) uses a static permittivity of 26.", "The remaining notes are on the crystal's structure and ground state.", "Few compounds of Pa have been made, so a missing competing phase is likelier than usual.", "The gap in r²SCAN+rVV10 is typically 20 to 30% too narrow, by our tests.", "With spin–orbit coupling a gap in r²SCAN+rVV10 is usually too narrow, so it needn't be nearer the real one than the gap without."], "caution": "Some of these results are doubtful; see the notes after them.", "values": {"host_band_gap_eV": 2.12, "stable_charges": [1, -1], "further_charges_may_be_stable": true, "transition_levels": [{"charges": "+1/-1", "above_valence_band_eV": 0.03, "below_conduction_band_eV": 2.1}], "formation_energy_with_fermi_level_at_valence_band_top_eV": {"+1": 1.94, "-1": 1.99}, "formation_energy_with_fermi_level_in_mid_gap_eV": 0.92, "growth_for_these_energies": {"favours_the_defect": "most", "chemical_potentials_from_elements_at_0_K_eV": {"Rb": -2.8}, "in_equilibrium_with": ["solid PaS₃ (structure by analogy)"]}, "opposite_growth": {"chemical_potentials_from_elements_at_0_K_eV": {"Rb": -1.64}, "in_equilibrium_with": ["solid Rb₃PaS₄ (structure by analogy)", "solid Rb₂Pa₂S₅ from Alexandria"], "adds_to_formation_energy_eV": 1.16}}, "structure": {"cell": {"a": 5.238}, "sites": [["Rb", "1a", 0, 0, 0], ["Pa", "1b", 0.5, 0.5, 0.5], ["S", "3c", 0, 0.5, 0.5]], "relaxed_in": "r²SCAN+rVV10", "starting_structure": "a calculated one from the Open Quantum Materials Database"}, "ground_state": {"method": "r²SCAN+rVV10", "program": "our DFT code", "energy_above_hull_meV_per_atom": 0, "magnetic_order": "none"}, "notes_on_the_results": {"notes": ["Aligned by the mean electrostatic potential, HSE06's valence-band top lies 0.27 eV below r²SCAN+rVV10's, and its conduction-band bottom 0.33 eV above r²SCAN+rVV10's, whose gap is 1.52 eV with the supercell's settings. These values leave out spin–orbit coupling, which narrows the ground state's gap by 0.28 eV. Unless it is said below, a deep level stays put while those edges move, so its depth changes by that edge's shift.", "The level (+1/−1) takes more than one electron at once, but there the charge 0 lies 0.01 eV higher by a hydrogen-like estimate, so near that a negative U isn't shown.", "At a charge of −1, its 12 nearest S (at first 3.70 Å away) move about 0.05 Å outwards. At a charge of +1, one S atom nearby moves 1.0 Å towards the site, and then has 1 S at 2.10 Å, while one other S atom moves 0.8 Å towards the site.", "Much of the conduction-band bottom lies on Pa, whose 5f levels r²SCAN+rVV10 misplaces, so the defect's levels are less sure than usual.", "With the Fermi level less than 0.14 eV below the conduction-band bottom its energy is below zero, so it would form until it had pushed the Fermi level back.", "The level (+1/−1) lies inside r²SCAN's own valence band, and would leave the gap if it moved with that edge to HSE06's. The level (+1/−1) lies so near the valence-band top that the charge +1 may not be stable. Only the nearest neighbours are listed, so longer bonds may be left out."], "on_the_method": {"known_error": "This sort of defect wasn't checked systematically, but donors' levels deeper than 0.1 eV were 0.4 eV from measured ones on average, and anion vacancies' 0.6 eV; formation energies were 0.5 eV off for Schottky and Frenkel pairs, nearly all in halides, and a like calculation of neutral oxygen vacancies was 0.8 eV off."}}, "run_times": {"this_property": ["Our DFT code, r²SCAN single point, 2 runs (5 atoms): 4 s (54 k-points) and 6 s (256 k-points) on 4 vCPUs (AMD EPYC).", "Our DFT code, r²SCAN single point with band energies, 3 runs (5 atoms): from 4 s (54 k-points, bands at 9 k-points) to 6 s (128 k-points, bands at 4 k-points) on 4 vCPUs, summing to 16 s.", "Our DFT code, HSE06 single point (5 atoms, 54 k-points): 8 s on 16 vCPUs (Intel Xeon).", "Our DFT code, r²SCAN DFPT Γ-point phonons, permittivity and Born charges with their ground state (5 atoms, 5×5×5 k-mesh, 6×6×6 k-mesh for the field's response in a reduced basis, 10×10×10 k-mesh for the sum of the electric susceptibility): 2.3 min on 4 vCPUs (Intel Xeon).", "pydefect, finite-size charge corrections, 10 runs: 2 to 3 s each on 4 vCPUs (AMD EPYC), summing to 21 s.", "Its runs, timed or not, include those on the perfect crystal, and any on an element, but not those behind its hull of competing phases."]}}